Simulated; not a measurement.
{"formula": "Pb3Bi2S6", "space_group": "Cmcm", "property": "relaxed structure and ground state", "method": {"name": "B3LYP", "program": "dft", "in_general": "The crystal is relaxed with density functional theory in a plane-wave PAW code, using B3LYP, a hybrid functional that was fitted to molecules, with a fifth of exact exchange, with spin. DFT starts from a learned potential's guess (PET-MAD or PET-OMat) where that lies near the starting structure, and from the starting structure too where the guess goes far. A few collinear magnetic orders are tried wherever a moment survives, and the relaxation keeps the starting symmetry unless such an order lowers it. All this is at 0 K, for perfectly ordered crystals, without zero-point energy, spin–orbit coupling, a Hubbard U or long-range dispersion forces. Here r²SCAN relaxes each crystal first and searches its magnetic orders. B3LYP then relaxes it again on a coarser k-mesh, and its energy is corrected to the usual mesh by the change that r²SCAN shows between the two. In HSE06, where we tested it, that leaves an error of about 2 meV per atom in an insulator, and up to 20 in a metal. Where both functionals give a crystal no moments and a gap of over 0.15 eV, and r²SCAN shows that the coarser mesh displaces its structure, that is corrected in the same way.", "caveats": ["Spin–orbit coupling, which is left out, may narrow this gap. In our tests on 266 insulators with bismuth, pooled over methods from PBE and r²SCAN to hybrids and G₀W₀, it took 0.45 eV off the gap in the median, and up to 1.7.", "The real crystal has Pb and Bi mixed almost equally on two sites. This is an ordered model of it, with Bi on the one that it seems to prefer."]}, "structure": {"cell": {"a": 4.185, "b": 13.953, "c": 21.158}, "sites": [["Pb", "4c", 0, 0.1994, 0.25], ["Bi", "8f", 0, 0.0861, 0.6311], ["Pb", "8f", 0, 0.3607, 0.5507], ["S", "4a", 0, 0, 0], ["S", "4c", 0, 0.8344, 0.25], ["S", "8f", 0, 0.2692, 0.1069], ["S", "8f", 0, 0.4618, 0.6618]], "relaxed_in": "B3LYP", "starting_structure": "a guess, made by exchanging Pb and Bi on two sites of an entry of the Crystallography Open Database", "before_relaxation": {"space_group": "Cmcm", "cell": {"a": 4.09, "b": 13.58, "c": 20.51}, "sites": [["Pb", "4c", 0, 0.1632, 0.25], ["Bi", "8f", 0, 0.082, 0.6428], ["Pb", "8f", 0, 0.3622, 0.5441], ["S", "4a", 0, 0, 0], ["S", "4c", 0, 0.81, 0.25], ["S", "8f", 0, 0.275, 0.087], ["S", "8f", 0, 0.457, 0.673]]}}, "values": {"volume_Å3_per_atom": 28.08, "density_g_per_cm3": 6.62, "formation_energy_eV_per_atom": -0.492, "band_gap_eV": 1.73, "least_direct_gap_eV": 1.73, "magnetic_order": "none"}, "notes_on_the_results": {"notes": ["Relaxed Pb₃Bi₂S₆: space group Cmcm, 22 atoms in the primitive cell, 28.08 Å³ per atom, 6.62 g/cm³", "Neighbours: Pb1 has 4 S (2 at 2.82 and 2 at 3.18 Å, the nearest two 96° apart) [PbS₄, all to one side, with angles of 78, 96 and 144°; 4 more S at 3.59 Å]. Bi has 6 S at 2.75 to 3.02 Å [BiS₆ octahedron, angles 83 to 97°]. Pb2 has 5 S (1 at 2.74, 2 at 3.01 and 2 at 3.05 Å) [PbS₅ square pyramid; 1 more S at 3.57 Å]. S1 has 2 Bi at 3.02 Å and 4 Pb at 3.05 Å. S2 has 2 Bi at 2.75 Å and 2 Pb at 2.82 Å. S3 has 2 Bi at 2.95 Å and 3 Pb (2 at 3.01 and 1 at 3.18 Å). S4 has 1 Pb at 2.74 Å and 2 Bi at 2.79 Å.", "DFT ends in this structure both from the starting structure and from a learned potential's guess. Those two relaxations were in r²SCAN, from whose result B3LYP went on.", "Formation energy: −0.492 eV per atom, from fcc Pb (space group Fm-3m), rhombohedral Bi (space group R-3m) and orthorhombic S₈ (space group Fddd).", "Magnetism: no moments.", "r²SCAN had relaxed the crystal to 26.28 Å³ per atom.", "Band gap (B3LYP): 1.73 eV, direct, at the zone-boundary point k = (0, 1, 0). Spin–orbit coupling, which is left out, may narrow this gap. In our tests on 266 insulators with bismuth, pooled over methods from PBE and r²SCAN to hybrids and G₀W₀, it took 0.45 eV off the gap in the median, and up to 1.7. On this structure r²SCAN's gap is 1.04 eV, and direct. Here k is in the reciprocal axes of the conventional cell."]}, "run_times": {"this_calculation": ["The learned potential PET-MAD, first guess at the structure, which DFT may not use (22 atoms): 9 s on 4 vCPUs (Intel Xeon).", "r²SCAN single point, 3 runs (22 atoms): from 15 s (20 k-points) to 33 s (24 k-points, spin-polarised) on 4 vCPUs (AMD EPYC), summing to 80 s.", "r²SCAN single point (22 atoms, 96 k-points): 9 s on 16 vCPUs (AMD EPYC).", "r²SCAN relaxation, 5 runs (22 atoms): from 8 s (24 k-points, 5 steps) to 15 s (40 k-points, 7 steps) on 16 vCPUs, summing to 56 s.", "B3LYP relaxation (22 atoms, 20 k-points, 8 steps): 2.5 min on 32 vCPUs (Intel Xeon).", "r²SCAN single point with band energies, 2 runs (22 atoms, 24 k-points): 10 s (bands at 43 k-points) and 13 s (bands at 21 k-points) on 16 vCPUs.", "B3LYP single point with band energies (22 atoms, 20 k-points, bands at 4 k-points): 60 s on 32 vCPUs (Intel Xeon).", "Together these used 2.4 vCPU-hours."]}}